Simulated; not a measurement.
{"formula": "CsSbSe2", "space_group": "P2_1/c", "property": "the gap in a hybrid made for molecules, with unscreened exchange at long range", "method": {"name": "a long-range corrected hybrid, starting from the crystal as relaxed in r²SCAN+rVV10", "program": "dft", "settings": {"hybrid": "LC-wPBE"}, "run_in": "LC-ωPBE", "as_run": ["The DFT code calculated the crystal as relaxed in r²SCAN+rVV10, with no atom moved, in LC-ωPBE, which has no exact exchange at short range and 100% at long range, on PBE."], "in_general": "CAM-B3LYP (Yanai et al., 2004) and LC-ωPBE (Vydrov and Scuseria, 2006) lack a crystal's screening. Spin–orbit coupling and zero-point motion are left out. Allowing for those, in our tests CAM-B3LYP's gaps were 1 to 3 eV too wide in semiconductors and main-group oxides, and LC-ωPBE's 4 to 5, reaching 5 and 7 with partly filled d shells. CAM-B3LYP was within about 1 eV in alkali halides and alkaline-earth fluorides. The DFT code gives the levels and the moments. Our own scripts find the band edges, taking levels between the k-mesh's points from a like hybrid of shorter range."}, "notes": ["The DFT code calculated the crystal as relaxed in r²SCAN+rVV10, with no atom moved, in LC-ωPBE, which has no exact exchange at short range and 100% at long range, on PBE."], "structure": {"cell": {"a": 7.569, "b": 10.193, "c": 7.477, "beta": 102.74}, "sites": [["Cs", "4e", 0.1655, 0.5614, 0.2881], ["Sb", "4e", 0.4096, 0.1692, 0.369], ["Se", "4e", 0.1725, 0.2477, 0.5453], ["Se", "4e", 0.3233, 0.5699, 0.7964]], "relaxed_in": "r²SCAN+rVV10", "starting_structure": "a measured one from the Crystallography Open Database"}, "values": {"band_gap_by_LC-ωPBE_in_eV": 6.27}, "notes_on_the_results": {"notes": ["Band gap (LC-ωPBE): 6.27 eV, indirect, from a point near k = (0.01, 0, 0.37) to the zone-boundary point k = (0.5, 0, 0). The least direct gap is 6.46 eV, at the zone-boundary point k = (0.5, 0, 0). r²SCAN+rVV10's own gap is 1.54 eV, and its least direct gap is 1.79 eV. Here k is in the reciprocal axes of the conventional cell."]}, "run_times": {"this_calculation": ["LC-ωPBE single point (16 atoms, 20 k-points): 98 s on 32 vCPUs (AMD EPYC).", "The DFT code, double-range-separated hybrid single point with band energies (16 atoms, 20 k-points, bands at 7 k-points): 4.3 min on 32 vCPUs (AMD EPYC).", "Together these used 3.2 vCPU-hours."]}}